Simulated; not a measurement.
{"series": "Ions by the loss of I from TiClₙI, in the gas", "what_changes": "the number of Cl ligands, n", "about": "These values are gathered from the members' own records, and the series may have further members that aren't given here. A pair of members is compared in the methods that have both. The methods disagree on it if two put it in opposite orders, each by more than any stated margin, and it's otherwise too close to tell if one is within that margin. Signs are counted likewise. A percentage is null where the mean size is within the margin. Agreement between methods doesn't show that they're right.", "quantities": [{"quantity": "the threshold at 0 K of dissociative attachment, with the electron on what is lost, in eV", "methods_and_checks": ["A threshold is the least energy that an electron has to bring for the parts at rest, with no barrier or resonance calculated, and a negative one means that the step gives out energy. Single points in PySCF, in a triple-zeta basis with diffuse functions (quadruple zeta for CCSD(T)), on ωB97X-D3(BJ) structures, with a shared spin–orbit shift and, unless the value is vertical, zero-point energy. A member may never have been made. Each ion has the lowest form that any start reached. Other isomers weren't searched for, and may lie lower. Thresholds of attachment aren't checked against measurements."], "members": [{"member": "e⁻ + TiI → Ti + I⁻", "note": "The methods disagree on the spin of Ti: the quintet is lower in r²SCAN-D4, by up to 0.37 eV. The relaxed Ti is taken as the triplet in every method.", "ωB97M-V": -0.08, "PBE0-D3(BJ)": 0.37, "r²SCAN-D4": 0.74, "B2GP-PLYP-D3(BJ)": 0.01, "CCSD(T)": -0.18}, {"member": "e⁻ + TiClI → TiCl + I⁻", "ωB97M-V": 0.59, "PBE0-D3(BJ)": 0.6, "r²SCAN-D4": 0.56, "B2GP-PLYP-D3(BJ)": 0.79, "CCSD(T)": 0.75}, {"member": "e⁻ + TiCl2I → TiCl2 + I⁻", "ωB97M-V": -0.12, "PBE0-D3(BJ)": 0.07, "r²SCAN-D4": 0.22, "B2GP-PLYP-D3(BJ)": 0.16, "CCSD(T)": 0.11}, {"member": "e⁻ + TiCl3I → TiCl3 + I⁻", "note": "ωB97M-V is 0.45 eV from CCSD(T) for this value, so the main value is unsure. CCSD(T) is unsure, since its triples move it by 0.76 eV for this value.", "ωB97M-V": -0.9, "PBE0-D3(BJ)": -0.59, "r²SCAN-D4": -0.31, "B2GP-PLYP-D3(BJ)": -0.2, "CCSD(T)": -0.45}], "agreement": {"margin": 0.05, "all methods": {"on_each_member's_sign": {"agree": 2, "disagree": 2}, "on_each_pair's_order": {"agree": 4, "disagree": 2}}, "PBE0-D3(BJ) against ωB97M-V": {"on_each_member's_sign": {"agree": 2, "disagree": 2}, "on_each_pair's_order": {"agree": 5, "disagree": 0, "too_close_to_tell": 1}, "mean_difference": 0.24, "mean_absolute_difference_as_percent_of_the_mean_size": 56.8, "mean_absolute_difference_in_changes_between_members_as_percent_of_their_mean_size": 31.9}, "r²SCAN-D4 against ωB97M-V": {"on_each_member's_sign": {"agree": 2, "disagree": 2}, "on_each_pair's_order": {"agree": 4, "disagree": 1, "too_close_to_tell": 1}, "mean_difference": 0.43, "mean_absolute_difference_as_percent_of_the_mean_size": 105.3, "mean_absolute_difference_in_changes_between_members_as_percent_of_their_mean_size": 62.1}, "B2GP-PLYP-D3(BJ) against ωB97M-V": {"on_each_member's_sign": {"agree": 2, "disagree": 1, "too_close_to_tell": 1}, "on_each_pair's_order": {"agree": 5, "disagree": 0, "too_close_to_tell": 1}, "mean_difference": 0.318, "mean_absolute_difference_as_percent_of_the_mean_size": 75.1, "mean_absolute_difference_in_changes_between_members_as_percent_of_their_mean_size": 42.4}, "CCSD(T) against ωB97M-V": {"on_each_member's_sign": {"agree": 3, "disagree": 1}, "on_each_pair's_order": {"agree": 5, "disagree": 0, "too_close_to_tell": 1}, "mean_difference": 0.185, "mean_absolute_difference_as_percent_of_the_mean_size": 55.6, "mean_absolute_difference_in_changes_between_members_as_percent_of_their_mean_size": 38.1}}}, {"quantity": "the threshold at 0 K of dissociative ionisation, in eV", "methods_and_checks": ["A threshold is the least energy that an electron has to bring for the parts at rest, with no barrier or resonance calculated, and a negative one means that the step gives out energy. Single points in PySCF, in a triple-zeta basis with diffuse functions (quadruple zeta for CCSD(T)), on ωB97X-D3(BJ) structures, with a shared spin–orbit shift and, unless the value is vertical, zero-point energy. A member may never have been made. Each ion has the lowest form that any start reached. Other isomers weren't searched for, and may lie lower. The check that follows covers only the members that are marked as within it. On 16 measured thresholds of dissociative ionisation (of halomethanes, three hydrides and three carbonyls), ωB97M-V is off by a mean of 0.25 eV (2.1%), which passes the limit of 3% that was set beforehand, as do its trends."], "members": [{"member": "e⁻ + TiI → Ti⁺ + I + 2 e⁻", "note": "ωB97M-V is 0.40 eV from CCSD(T) for this value, so the main value is unsure. The spin–orbit shift, which is only rough for a transition metal's ions, is 0.29 eV for this value.", "ωB97M-V": 9.44, "PBE0-D3(BJ)": 9.76, "r²SCAN-D4": 9.86, "B2GP-PLYP-D3(BJ)": 9.74, "CCSD(T)": 9.84}, {"member": "e⁻ + TiClI → TiCl⁺ + I + 2 e⁻", "ωB97M-V": 10.43, "PBE0-D3(BJ)": 10.62, "r²SCAN-D4": 10.75, "B2GP-PLYP-D3(BJ)": 10.66, "CCSD(T)": 10.69}, {"member": "e⁻ + TiCl3I → TiCl3⁺ + I + 2 e⁻", "ωB97M-V": 11.2, "PBE0-D3(BJ)": 11.35, "r²SCAN-D4": 11.36, "B2GP-PLYP-D3(BJ)": 11.47, "CCSD(T)": 11.34}], "agreement": {"margin": 0.05, "all methods": {"on_each_member's_sign": {"agree": 3, "disagree": 0}, "on_each_pair's_order": {"agree": 3, "disagree": 0}}, "PBE0-D3(BJ) against ωB97M-V": {"on_each_member's_sign": {"agree": 3, "disagree": 0}, "on_each_pair's_order": {"agree": 3, "disagree": 0}, "mean_difference": 0.22, "mean_absolute_difference_as_percent_of_the_mean_size": 2.1, "mean_absolute_difference_in_changes_between_members_as_percent_of_their_mean_size": 9.7}, "r²SCAN-D4 against ωB97M-V": {"on_each_member's_sign": {"agree": 3, "disagree": 0}, "on_each_pair's_order": {"agree": 3, "disagree": 0}, "mean_difference": 0.3, "mean_absolute_difference_as_percent_of_the_mean_size": 2.9, "mean_absolute_difference_in_changes_between_members_as_percent_of_their_mean_size": 14.8}, "B2GP-PLYP-D3(BJ) against ωB97M-V": {"on_each_member's_sign": {"agree": 3, "disagree": 0}, "on_each_pair's_order": {"agree": 3, "disagree": 0}, "mean_difference": 0.267, "mean_absolute_difference_as_percent_of_the_mean_size": 2.6, "mean_absolute_difference_in_changes_between_members_as_percent_of_their_mean_size": 4.0}, "CCSD(T) against ωB97M-V": {"on_each_member's_sign": {"agree": 3, "disagree": 0}, "on_each_pair's_order": {"agree": 3, "disagree": 0}, "mean_difference": 0.267, "mean_absolute_difference_as_percent_of_the_mean_size": 2.6, "mean_absolute_difference_in_changes_between_members_as_percent_of_their_mean_size": 14.8}}}, {"quantity": "the threshold at 0 K of dissociative attachment, with the electron on what remains, in eV", "methods_and_checks": ["A threshold is the least energy that an electron has to bring for the parts at rest, with no barrier or resonance calculated, and a negative one means that the step gives out energy. Single points in PySCF, in a triple-zeta basis with diffuse functions (quadruple zeta for CCSD(T)), on ωB97X-D3(BJ) structures, with a shared spin–orbit shift and, unless the value is vertical, zero-point energy. A member may never have been made. Each ion has the lowest form that any start reached. Other isomers weren't searched for, and may lie lower. Thresholds of attachment aren't checked against measurements."], "members": [{"member": "e⁻ + TiI → Ti⁻ + I", "note": "The spin–orbit shift, which is only rough for a transition metal's ions, is 0.29 eV for this value.", "ωB97M-V": 2.79, "PBE0-D3(BJ)": 2.95, "r²SCAN-D4": 2.92, "B2GP-PLYP-D3(BJ)": 3.04, "CCSD(T)": 2.86}, {"member": "e⁻ + TiClI → TiCl⁻ + I", "ωB97M-V": 2.35, "PBE0-D3(BJ)": 2.59, "r²SCAN-D4": 2.68, "B2GP-PLYP-D3(BJ)": 2.57, "CCSD(T)": 2.4}, {"member": "e⁻ + TiCl3I → TiCl3⁻ + I", "note": "ωB97M-V is 0.69 eV from CCSD(T) for this value, so the main value is unsure. CCSD(T) is unsure, since its triples move it by 1.10 eV for this value.", "ωB97M-V": -0.16, "PBE0-D3(BJ)": 0.34, "r²SCAN-D4": 0.85, "B2GP-PLYP-D3(BJ)": 0.72, "CCSD(T)": 0.53}], "agreement": {"margin": 0.05, "all methods": {"on_each_member's_sign": {"agree": 2, "disagree": 1}, "on_each_pair's_order": {"agree": 3, "disagree": 0}}, "PBE0-D3(BJ) against ωB97M-V": {"on_each_member's_sign": {"agree": 2, "disagree": 1}, "on_each_pair's_order": {"agree": 3, "disagree": 0}, "mean_difference": 0.3, "mean_absolute_difference_as_percent_of_the_mean_size": 17.0, "mean_absolute_difference_in_changes_between_members_as_percent_of_their_mean_size": 11.5}, "r²SCAN-D4 against ωB97M-V": {"on_each_member's_sign": {"agree": 2, "disagree": 1}, "on_each_pair's_order": {"agree": 3, "disagree": 0}, "mean_difference": 0.49, "mean_absolute_difference_as_percent_of_the_mean_size": 27.7, "mean_absolute_difference_in_changes_between_members_as_percent_of_their_mean_size": 29.8}, "B2GP-PLYP-D3(BJ) against ωB97M-V": {"on_each_member's_sign": {"agree": 2, "disagree": 1}, "on_each_pair's_order": {"agree": 3, "disagree": 0}, "mean_difference": 0.45, "mean_absolute_difference_as_percent_of_the_mean_size": 25.5, "mean_absolute_difference_in_changes_between_members_as_percent_of_their_mean_size": 22.4}, "CCSD(T) against ωB97M-V": {"on_each_member's_sign": {"agree": 2, "disagree": 1}, "on_each_pair's_order": {"agree": 3, "disagree": 0}, "mean_difference": 0.27, "mean_absolute_difference_as_percent_of_the_mean_size": 15.3, "mean_absolute_difference_in_changes_between_members_as_percent_of_their_mean_size": 21.7}}}]}